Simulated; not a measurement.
{"formula": "Na5NpTe4", "space_group": "Immm", "property": "effective masses", "method": {"name": "r²SCAN+rVV10 without spin–orbit coupling or phonons, as the bare bands' conductivity masses, averaged over each edge's carriers at 300 K", "program": "The DFT code and BoltzTraP2 26.3.1"}, "notes": ["A carrier's mass is the harmonic mean over directions.", "The distance to the next band is the least at one k-point, among the states within 0.1 eV of the edge.", "The masses are averaged over magnetic domains.", "The moments are held in their order, which a real crystal may have lost at 300 K. Another order, even of nearly the same energy, can halve or double a heavy mass.", "Values are capped at 50 mₑ. A heavier mass is only rough, and the interpolation's noise can make it far too light.", "In reality an actinide's 5f bands are much changed by spin–orbit coupling and by correlation, which are left out, so the figures for any edge that is made of them are only a rough guide.", "The remaining notes are on the crystal's structure and ground state.", "A partly filled 5f shell has several states in r²SCAN, and a calculation can end in one that is up to 0.1 eV per atom above the lowest, with another gap and another ranking of the magnetic orders.", "The ground state's moments on neptunium are the spins alone, without the orbital moments that spin–orbit coupling brings. The real moments on neptunium, and their order, may be quite different, or they may vanish.", "With moments on an open 5f shell, the gap in r²SCAN+rVV10 was typically one to two thirds of HSE06's in our tests, both without spin–orbit coupling, which may narrow them.", "With spin–orbit coupling a gap in r²SCAN+rVV10 is usually too narrow, so it needn't be nearer the real one than the gap without.", "r²SCAN+rVV10 can choose the wrong magnetic order, or give one to a crystal that really has none."], "caution": "Some of these results are doubtful; see the notes after them.", "values": {"electron_mass_mₑ": 30, "electron_masses_by_direction_mₑ": {"along b": 17, "along a": 36, "along c": "over 50"}, "electron_density_of_states_mass_mₑ": 12, "effective_density_of_conduction_states_at_300_K_per_cm3": 1e+21, "distance_to_the_next_conduction_band_of_its_spin_eV": 0.02, "hole_mass_mₑ": 3.7, "hole_masses_by_direction_mₑ": {"along a": 1.9, "along b": 6.4, "along c": 6.8}, "hole_density_of_states_mass_mₑ": 7.3, "effective_density_of_valence_states_at_300_K_per_cm3": 4.9e+20, "distance_to_the_next_valence_band_of_its_spin_eV": 0.0}, "structure": {"cell": {"a": 4.74, "b": 8.482, "c": 16.863}, "sites": [["Na", "2a", 0, 0, 0], ["Na", "8l", 0, 0.2285, 0.3225], ["Np", "2d", 0.5, 0, 0.5], ["Te", "4h", 0, 0.2527, 0.5], ["Te", "4j", 0.5, 0, 0.305]], "relaxed_in": "r²SCAN+rVV10", "starting_structure": "a calculated one from the Alexandria database"}, "ground_state": {"method": "r²SCAN+rVV10", "program": "dft", "energy_above_hull_meV_per_atom": 67, "magnetic_order": "antiferromagnetic", "kind_of_order_is_decided_in_this_method": false}, "notes_on_the_results": {"notes": ["Electrons: 16.8 mₑ along b, 36.1 along a and 74 along c, with a harmonic mean of 29.8. Their density-of-states mass, with all bands and valleys, is 11.9 mₑ. At the edge's own wavevector, the next band of its spin lies 0.09 eV higher. Among the states within 0.1 eV of the edge, that vertical distance falls to about 0.02 eV.", "The magnetic cell is twice as large as the crystal's primitive cell. That folds the bands, so the next band can be the same one, brought from another wavevector.", "A check of the slopes at some points suggests that the interpolation makes the holes about 9% too heavy.", "The remaining notes are on the crystal's structure and ground state.", "Its orders lie further apart than couplings of spins could put them, mostly by their fillings of the 5f orbitals, so the order is in doubt."], "on_the_method": {"known_error": "We have no test on magnets or on bands as narrow as its electrons' and holes', whose masses depend strongly on the functional, and whose real carriers often hop as small polarons."}}, "run_times": {"this_property": ["r²SCAN+rVV10 single point with band energies, 7 runs (20 atoms, 60 k-points, spin-polarised): from 8.4 min (bands at 32 k-points) to 15 min (bands at 320 k-points) on 16 vCPUs, summing to 77 min.", "BoltzTraP2, band interpolation and Boltzmann transport (20 atoms, 22 bands, 586 irreducible k-points): 19 s on 4 vCPUs (AMD EPYC).", "Together these used 21 vCPU-hours."]}}